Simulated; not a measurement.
{"formula": "Rb5NaF6", "space_group": "C2/m", "property": "relaxed structure and formation energy", "method": {"name": "r²SCAN", "program": "dft", "known_error": "On oxides and halides in our tests, it missed measured formation enthalpies by 0.07 eV per atom and volumes by 1% on average. Its competing phases and elements may have used any of our builds. Put on one zero, their energies agreed within 0.13 meV per atom in nine of ten, but about one magnetic run in fifty ended in another state."}, "notes": ["A learned potential took the relaxation's first steps, and DFT finished it. No distortion of lower symmetry was looked for, except any that an order of spins or orbitals brings, so the crystal may be unstable against one.", "The hull is built from a list of measured and predicted phases of these elements, in the same method. Most of those were relaxed by a learned potential and then loosely by DFT, which in a few left the potential's cell as it was.", "A label such as Rb1 counts that element's sites, in the structure's order.", "The formation energy is relative to bcc Rb, bcc Na and F₂ molecules.", "Our list of phases has no other structure of this formula, so none was compared.", "The gap of a halide in r²SCAN is typically 25 to 35% too narrow, by our tests."], "values": {"formation_energy_eV_per_atom": -2.842, "energy_above_hull_meV_per_atom": 42, "cohesive_energy_eV_per_atom": 3.68, "band_gap_eV": 6.33, "gap_is_direct": true, "least_direct_gap_eV": 6.33, "density_g_per_cm3": 3.79, "volume_Å3_per_atom": 20.59, "magnetic_order": "none", "dimensions_of_bonding": 3, "is_polar": false, "nearest_neighbours_Å": {"Na–F": 2.49, "Rb–F": 2.73}, "neighbours": {"Rb1": "6 F (4 at 2.73 and 2 at 2.99 Å) [RbF₆ octahedron, angles 81 to 99°]", "Rb2": "6 F (2 at 2.73, 2 at 2.74 and 2 at 2.95 Å) [RbF₆ octahedron, angles 80 to 94°]", "Rb3": "6 F at 2.77 Å [RbF₆ octahedron, angles 80 to 95°]", "Na": "6 F (2 at 2.49 and 4 at 2.52 Å) [NaF₆ octahedron]", "F1": "1 Na at 2.49 Å and 5 Rb (2 at 2.74, 2 at 2.77 and 1 at 2.99 Å)", "F2": "1 Na at 2.52 Å and 5 Rb (2 at 2.73, 2 at 2.77 and 1 at 2.95 Å)"}, "shortest_distances_of_other_pairs_Å": {"Rb–Rb": 3.86, "Rb–Na": 3.87}, "lowest_mixture_of_other_formulas": [{"formula": "RbF", "space_group": "Fm-3m", "share_of_atoms": 0.833, "formation_energy_eV_per_atom": -2.87, "structure_is_from": "the Materials Project"}, {"formula": "NaF", "space_group": "Fm-3m", "share_of_atoms": 0.167, "formation_energy_eV_per_atom": -2.951, "structure_is_from": "the Materials Project"}], "energy_above_that_mixture_meV_per_atom": 42}, "structure": {"cell": {"a": 6.733, "b": 11.649, "c": 6.691, "beta": 109.65}, "sites": [["Rb", "2a", 0, 0, 0], ["Rb", "4g", 0, 0.3324, 0], ["Rb", "4h", 0, 0.1665, 0.5], ["Na", "2d", 0, 0.5, 0.5], ["F", "4i", 0.2767, 0, 0.7311], ["F", "8j", 0.2298, 0.3482, 0.7336]], "relaxed_in": "r²SCAN", "before_relaxation": {"source": "a calculated one from the Alexandria database", "space_group": "C2/m", "cell": {"a": 6.84, "b": 11.853, "c": 6.817, "beta": 109.6}, "sites": [["Rb", "2a", 0, 0, 0], ["Rb", "4g", 0, 0.3348, 0], ["Rb", "4h", 0, 0.1667, 0.5], ["Na", "2d", 0, 0.5, 0.5], ["F", "4i", 0.2739, 0, 0.7299], ["F", "8j", 0.2329, 0.3463, 0.7368]]}}, "notes_on_the_results": {"notes": ["The relaxed crystal is itself among the listed phases, one from Alexandria.", "No moments survive from a start with parallel spins.", "The band gap is direct, at Γ. The valence bands are as high at the zone-boundary point k = (0, 1, 0), to within 0.01 eV. Here k is in the reciprocal axes of the conventional cell."]}, "run_times": {"relaxation_and_ground_state": ["The learned potential PET-MAD, first guess at the structure, which DFT may not use (12 atoms): 12 s on 4 vCPUs (AMD EPYC).", "r²SCAN single point, 2 runs (12 atoms): 25 s (36 k-points, spin-polarised) and 34 s (180 k-points) on 4 vCPUs (Intel Xeon).", "r²SCAN relaxation (12 atoms, 36 k-points, 4 steps): 18 s on 4 vCPUs (Intel Xeon).", "r²SCAN single point with band energies (12 atoms, 36 k-points, bands at 68 k-points): 8 s on 16 vCPUs (Intel Xeon).", "r²SCAN single point with band energies (12 atoms, 36 k-points, bands at 55 k-points): 16 s on 4 vCPUs (Intel Xeon).", "Together these used 9.1 vCPU-minutes."]}}